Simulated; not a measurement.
{"material": "amorphous Ga₅₀Sn₂₃Zn₁₈Zr₉ oxide", "family": "amorphous oxide semiconductors", "design": {"base": "Ga", "second": "Zn", "second_percent": 18, "third": "Sn", "third_percent": 23, "fourth": "Zr", "fourth_percent": 9}, "nominal_atomic_percent": {"Ga": 19.46, "O": 61.09, "Sn": 8.95, "Zn": 7.0, "Zr": 3.5}, "method": "One cell of this glass, which learned potentials quenched from the melt and DFT then relaxed. One cell's values scatter about the glass's. Springs kept the hot anions from pairing. So fast a quench leaves more disorder than a real glass has, and the composition may really crystallise or unmix. VASP then calculated the cells in r²SCAN+rVV10 at one k-point, without spin. A cell counts as relaxed if no force is over 0.15 eV/Å. A learned potential proposes how the ions follow a strain or a field, and directions in which it slides are pinned. That can leave one cell's modulus a fifth too high. The moduli are Voigt's averages, an upper bound. Neighbours are counted within 1.32 times the cation's usual distance to its three nearest anions, and their means are over the cations. The mean bond length averages each kind of bond's median. The formation energy is from the elements' crystals and molecules, whose runs had their own cutoff and k-meshes, with no correction. The electrons' responses are plain r²SCAN's. ε∞ is from our DFT code, by perturbation theory on a 3×3×3 mesh, with the cells as VASP had relaxed them. The ions' part of κ is VASP's, with Born charges from a finite field at one k-point. The spectrum is VASP's, of independent electrons on a 3×3×3 mesh, with the empty bands raised by HSE06's shift. Tauc's line is fitted where α is 30,000 to 200,000 per cm, and no gap is given where it ends well below the cells' lowest transitions. The index is at 633 nm, from our DFT code's ε∞, with that spectrum's dispersion.", "check_against_measurements": {"summary": "Against measurements on dense films and bulk glasses of oxides and oxynitrides, this method's mean error, and its root-mean-square error in a change, were: density 1% low and 5% (45 cases); Young's modulus 18% low and 21% (29 cases); index 1% high and 3% (34 cases); dielectric constant κ 3% low and 37% (76 cases); Tauc gap 13% low and 23% (31 cases, and 1 with no value). Over amorphous materials of all sorts, they were 1% high and 2% for 50 bond lengths, and 1% high and 13% for 53 coordination numbers. No formation energy or thermal conductivity was compared. Those cases had ε∞ from VASP's finite field at one k-point, so the index and κ with our DFT code's ε∞ haven't been compared with measurements.", "properties": {"density": {"bar": "met", "least_change_taken_as_resolved": "12%"}, "Young's modulus": {"bar": "missed, with an error in a change of 21% (23% among films), against a bar of 11% and 64% for predicting no change", "least_change_taken_as_resolved": "26%"}, "refractive index": {"bar": "missed, with an error in a change of 4.1% among films, against a bar of 3.5% and 19% for predicting no change", "least_change_taken_as_resolved": "7%"}, "dielectric constant κ": {"bar": "missed, with an error in a change of 37% (45% among films), against a bar of 15% and 90% for predicting no change", "least_change_taken_as_resolved": "57%"}, "mean bond length": {"bar": "missed, with an error in a change of 2.7% among films, against a bar of 2% and 22% for predicting no change", "least_change_taken_as_resolved": "4%"}, "mean coordination number": {"bar": "missed, with an error in a change of 13% (15% among films), against a bar of 10% and 69% for predicting no change", "least_change_taken_as_resolved": "17%"}}}, "atoms_in_the_cell": {"Ga": 20, "O": 61, "Sn": 9, "Zn": 7, "Zr": 3}, "density_g_per_cm3": 5.679, "youngs_modulus_gpa": 95.381, "mean_coordination": 4.974, "mean_bond_length_angstrom": 1.974, "formation_energy_ev_per_atom": -1.987, "static_dielectric_constant": 13.713, "refractive_index": 2.026, "bulk_modulus_gpa": 97.416, "shear_modulus_gpa": 35.675, "electronic_dielectric_constant": 3.955, "hse06_gap_between_levels_at_gamma_ev": 2.684, "failures": [], "structure_from_the_learned_potential": {"cubic_cell_side_angstrom": 10.765, "positions_angstrom": {"Ga": [[9.648, 5.664, 9.168], [6.472, 8.901, 4.472], [1.769, 7.118, 6.751], [8.354, 6.424, 1.312], [0.242, 7.145, 3.111], [1.652, 6.898, 9.918], [10.628, 5.113, 5.856], [7.716, 4.563, 4.283], [1.339, 4.091, 8.109], [6.587, 2.582, 10.192], [6.078, 3.716, 7.386], [1.078, 1.344, 9.67], [8.625, 0.448, 10.047], [0.471, 1.438, 2.74], [3.329, 1.185, 3.428], [0.707, 1.729, 6.314], [9.213, 1.786, 4.549], [5.149, 3.723, 2.687], [4.562, 0.362, 0.497], [2.437, 10.461, 6.235]], "O": [[2.623, 1.716, 6.413], [0.311, 10.501, 2.051], [8.94, 5.69, 5.114], [8.652, 9.182, 6.303], [3.206, 0.367, 1.759], [6.637, 7.312, 5.546], [1.721, 8.662, 5.68], [6.255, 3.098, 1.385], [3.158, 5.859, 10.483], [5.21, 7.164, 8.953], [10.144, 8.458, 4.119], [8.526, 9.382, 9.08], [8.99, 5.182, 0.041], [4.982, 8.562, 3.378], [5.457, 1.981, 7.067], [7.405, 3.98, 6.224], [1.88, 7.939, 2.71], [10.546, 7.276, 9.438], [7.509, 2.648, 4.001], [8.594, 1.317, 6.27], [0.624, 5.631, 4.122], [3.856, 10.324, 7.397], [4.74, 4.93, 7.035], [0.716, 10.71, 6.931], [6.096, 9.431, 8.273], [10.605, 6.966, 6.589], [0.088, 0.826, 4.575], [4.609, 9.341, 10.735], [5.895, 4.927, 3.936], [1.158, 2.431, 0.4], [7.085, 7.501, 0.48], [3.538, 4.051, 1.872], [3.044, 10.44, 4.437], [1.917, 2.478, 3.404], [0.981, 4.888, 1.642], [0.597, 2.39, 8.163], [6.338, 10.461, 5.456], [8.4, 5.107, 2.579], [5.041, 1.554, 9.935], [9.878, 7.585, 1.632], [2.692, 0.501, 9.5], [6.138, 0.219, 1.566], [7.539, 8.556, 3.007], [2.45, 7.651, 8.389], [10.458, 0.177, 9.791], [3.035, 3.48, 8.964], [8.41, 0.364, 3.416], [1.454, 8.622, 10.762], [4.782, 2.223, 3.771], [1.69, 5.173, 6.646], [8.106, 6.617, 8.227], [9.931, 4.563, 7.727], [9.729, 2.494, 2.598], [10.432, 3.187, 5.552], [8.186, 1.957, 0.299], [6.179, 4.06, 9.198], [3.382, 5.881, 4.085], [0.885, 5.061, 9.634], [3.836, 7.513, 6.002], [8.782, 9.88, 0.717], [7.649, 1.309, 8.728]], "Sn": [[2.11, 4.556, 3.277], [10.266, 8.993, 10.347], [4.976, 6.006, 5.417], [2.244, 4.102, 0.186], [7.033, 7.939, 9.293], [9.289, 9.498, 2.638], [3.772, 1.592, 8.174], [8.596, 7.202, 6.338], [7.493, 1.647, 2.158]], "Zn": [[6.12, 8.946, 1.611], [9.863, 4.109, 1.514], [5.994, 1.623, 5.159], [4.517, 5.353, 9.092], [10.575, 9.593, 5.651], [1.995, 9.603, 1.548], [8.918, 3.04, 7.14]], "Zr": [[4.094, 8.898, 8.827], [7.467, 10.613, 7.2], [3.176, 8.298, 4.178]]}}, "structure_relaxed_by_dft": {"cubic_cell_side_angstrom": 10.684, "positions_angstrom": {"Ga": [[9.505, 5.612, 9.063], [6.391, 8.842, 4.422], [1.752, 7.04, 6.691], [8.245, 6.422, 1.273], [0.178, 7.06, 3.095], [1.623, 6.821, 9.845], [10.504, 5.025, 5.849], [7.668, 4.568, 4.246], [1.329, 4.017, 8.042], [6.483, 2.759, 10.238], [6.033, 3.702, 7.35], [1.152, 1.175, 9.445], [8.584, 0.47, 9.914], [0.67, 1.536, 2.063], [3.311, 1.187, 3.507], [0.719, 1.645, 6.278], [9.318, 1.782, 4.396], [5.09, 3.729, 2.723], [4.479, 0.416, 0.518], [2.419, 10.316, 6.195]], "O": [[2.643, 1.703, 6.362], [0.334, 10.393, 2.027], [8.866, 5.673, 5.096], [8.583, 9.169, 6.271], [3.091, 0.459, 1.774], [6.56, 7.287, 5.551], [1.638, 8.576, 5.601], [6.219, 3.176, 1.404], [3.163, 5.805, 10.409], [5.147, 7.224, 8.834], [9.995, 8.344, 4.12], [8.504, 9.333, 9.01], [8.833, 5.122, 0.015], [4.912, 8.43, 3.329], [5.522, 1.923, 7.05], [7.313, 3.931, 6.135], [1.833, 7.816, 2.659], [10.44, 7.193, 9.416], [7.547, 2.714, 3.845], [8.331, 1.34, 5.995], [0.576, 5.553, 4.097], [3.868, 10.214, 7.319], [4.647, 4.868, 7.008], [0.813, 10.571, 7.128], [6.02, 9.564, 8.393], [10.514, 6.874, 6.63], [0.102, 0.659, 4.743], [4.524, 9.267, 0.115], [5.863, 4.978, 3.883], [1.235, 2.261, 0.366], [6.96, 7.452, 0.45], [3.484, 3.951, 1.856], [3.071, 10.306, 4.421], [1.834, 2.402, 3.377], [0.959, 4.76, 1.608], [0.558, 2.331, 8.106], [6.206, 10.381, 5.401], [8.398, 5.168, 2.582], [5.075, 1.581, 9.866], [9.803, 7.575, 1.552], [2.819, 0.391, 9.473], [6.004, 0.274, 1.653], [7.465, 8.482, 2.961], [2.432, 7.579, 8.325], [10.426, 0.154, 9.852], [2.986, 3.341, 8.936], [8.337, 0.383, 3.394], [1.496, 8.575, 10.637], [4.772, 2.249, 3.838], [1.679, 5.086, 6.583], [8.001, 6.603, 8.154], [9.803, 4.458, 7.669], [9.761, 2.41, 2.469], [10.369, 3.121, 5.485], [8.07, 1.961, 0.246], [6.141, 4.159, 9.142], [3.335, 5.764, 4.062], [0.879, 4.968, 9.578], [3.75, 7.428, 5.959], [8.65, 9.858, 0.739], [7.881, 1.417, 8.478]], "Sn": [[2.042, 4.45, 3.287], [10.176, 8.898, 10.366], [4.93, 5.954, 5.398], [2.26, 4.04, 0.174], [6.964, 7.969, 9.21], [9.214, 9.458, 2.649], [3.83, 1.543, 8.079], [8.541, 7.198, 6.28], [7.431, 1.626, 2.113]], "Zn": [[5.986, 8.866, 1.595], [9.719, 4.115, 1.504], [6.22, 1.698, 5.103], [4.511, 5.422, 9.02], [10.485, 9.579, 5.67], [2.044, 9.482, 1.549], [8.782, 2.872, 7.17]], "Zr": [[3.966, 8.91, 8.856], [7.358, 10.587, 7.111], [3.115, 8.184, 4.128]]}}, "run_times": ["melt and quench on the learned potential PET-MAD-S 1.6, 6 runs (98 to 103 atoms): 4,525 to 9,113 s each on 4 vCPUs (AMD EPYC, Intel Xeon).", "r²SCAN response to a field in our DFT code, 4 runs (100 to 103 atoms): 28 to 30 s each on one H100."]}